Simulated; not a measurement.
{"formula": "Hf2TiSe6", "space_group": "C2/m", "property": "relaxed structure and formation energy", "method": {"name": "r²SCAN+rVV10", "program": "dft", "known_error": "On layered crystals in our tests, it missed measured formation enthalpies by 0.08 eV per atom and volumes by 1.9% on average. Its competing phases and elements may have used any of our builds. Put on one zero, their energies agreed within 0.13 meV per atom in nine of ten, but about one magnetic run in fifty ended in another state."}, "notes": ["A learned potential took the relaxation's first steps, and DFT finished it. No distortion of lower symmetry was looked for, except any that an order of spins or orbitals brings, so the crystal may be unstable against one.", "The hull is built from a list of measured and predicted phases of these elements, in the same method. Most of those were relaxed by a learned potential and then loosely by DFT, which in a few left the potential's cell as it was.", "In our tests the cohesive energies of 22 transition metals missed by 0.4 eV per atom on average, and a compound carries its elements' errors in proportion.", "A label such as Se1 counts that element's sites, in the structure's order.", "The formation energy is relative to hcp Hf, ω-Ti (lower in r²SCAN+rVV10 than its usual form) and trigonal Se.", "Our list of phases has no other structure of this formula, so none was compared.", "With spin–orbit coupling a gap in r²SCAN+rVV10 is usually too narrow, so it needn't be nearer the real one than the gap without."], "caution": "Some of these results are doubtful; see the notes after them.", "values": {"formation_energy_eV_per_atom": -1.444, "energy_above_hull_meV_per_atom": 21, "cohesive_energy_eV_per_atom": 5.28, "band_gap_eV": 0.19, "gap_is_direct": false, "least_direct_gap_eV": 0.22, "density_g_per_cm3": 6.52, "volume_Å3_per_atom": 24.88, "magnetic_order": "none", "formation_energy_with_spin_orbit_eV_per_atom": -1.443, "band_gap_with_spin_orbit_eV": 0.0, "states_at_fermi_level_with_spin_orbit_per_eV_per_atom": 0.016, "dimensions_of_bonding": 2, "is_polar": false, "nearest_neighbours_Å": {"Ti–Se": 2.57, "Hf–Se": 2.64}, "neighbours": {"Hf": "6 Se at 2.64 to 2.68 Å [HfSe₆ octahedron]", "Ti": "6 Se (2 at 2.57 and 4 at 2.58 Å) [TiSe₆ octahedron]", "Se1": "1 Ti at 2.57 Å and 2 Hf at 2.65 Å", "Se2": "3 Hf (2 at 2.66 and 1 at 2.68 Å)", "Se3": "2 Ti at 2.58 Å and 1 Hf at 2.64 Å"}, "shortest_distances_of_other_pairs_Å": {"Hf–Ti": 3.66, "Hf–Hf": 3.69, "Ti–Ti": 3.69}, "lowest_mixture_of_other_formulas": [{"formula": "HfSe2", "space_group": "P-3m1", "share_of_atoms": 0.667, "formation_energy_eV_per_atom": -1.545, "structure_is_from": "the Materials Project"}, {"formula": "TiSe2", "space_group": "P-3m1", "share_of_atoms": 0.333, "formation_energy_eV_per_atom": -1.304, "structure_is_from": "the Materials Project"}], "energy_above_that_mixture_meV_per_atom": 21}, "structure": {"cell": {"a": 16.48, "b": 3.692, "c": 7.654, "beta": 105.94}, "sites": [["Hf", "4i", 0.3354, 0, 0.669], ["Ti", "2a", 0, 0, 0], ["Se", "4i", 0.1621, 0, 0.0808], ["Se", "4i", 0.1664, 0, 0.5824], ["Se", "4i", 0.5021, 0, 0.7652]], "relaxed_in": "r²SCAN+rVV10", "before_relaxation": {"source": "a calculated one from the Alexandria database", "space_group": "C2/m", "cell": {"a": 17.503, "b": 3.703, "c": 8.167, "beta": 110.94}, "sites": [["Hf", "4i", 0.3359, 0, 0.6688], ["Ti", "2a", 0, 0, 0], ["Se", "4i", 0.1575, 0, 0.0909], ["Se", "4i", 0.1713, 0, 0.5732], ["Se", "4i", 0.4979, 0, 0.7748]]}}, "notes_on_the_results": {"notes": ["The values with spin–orbit coupling rest on a further run, with no atom moved. All the others leave it out. The states at the Fermi level that it has with the coupling are averaged over about 0.1 eV, and the mesh of k-points doesn't resolve so few.", "With a gap as narrow as this crystal's, r²SCAN+rVV10 can put the wrong valley lowest, as it does in Ge.", "Through its 6 Se, Hf shares edges with 4 Hf and 2 Ti. Through its 6 Se, Ti shares edges with 4 Hf and 2 Ti.", "The strongest bonds, judged by their lengths, form layers, and the shortest contact between those is Se–Se at 3.83 Å.", "No moments survive from a start with parallel spins.", "The band gap is indirect, from Γ to the zone-boundary point k = (1, 0, 0). The least direct gap lies at Γ. Here k is in the reciprocal axes of the conventional cell.", "With spin–orbit coupling any gap is at most 0.03 eV.", "In r²SCAN+rVV10, a gap as narrow as this crystal's is often half the real one, or less."]}, "run_times": {"relaxation_and_ground_state": ["The learned potential PET-MAD, first guess at the structure, which DFT may not use (9 atoms): 13 s on 4 vCPUs (AMD EPYC).", "r²SCAN+rVV10 single point, 5 runs (9 atoms): from 10 s (60 k-points, light settings) to 24 s (36 k-points, spin-polarised) on 4 vCPUs (AMD EPYC), summing to 82 s.", "r²SCAN+rVV10 relaxation, 2 runs (9 atoms): 10 s (200 k-points, 2 steps) and 17 s (96 k-points, 7 steps) on 16 vCPUs (AMD EPYC).", "r²SCAN+rVV10 single point with band energies (9 atoms, 108 k-points, bands at 178 k-points): 15 s on 16 vCPUs (AMD EPYC).", "r²SCAN+rVV10 single point with band energies (9 atoms, 108 k-points, bands at 21 k-points): 17 s on 4 vCPUs (AMD EPYC).", "r²SCAN+rVV10+SOC single point with band energies (9 atoms, 60 k-points, bands at 9 k-points): 13 s on 16 vCPUs (AMD EPYC).", "r²SCAN+rVV10+SOC single point with density of states (9 atoms, 96 k-points, 768-point k-mesh for the density of states): 3.7 min on 16 vCPUs (AMD EPYC).", "Together these used 81 vCPU-minutes."]}}